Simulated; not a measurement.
{"formula": "RbCrCl3", "space_group": "P-1", "property": "infrared spectrum", "method": {"name": "r²SCAN+U+rVV10 (U = 1 eV on Cr), from the harmonic vibrations at Γ and the Born charges, with those charges from Berry phases, and with the electronic permittivity in HSE06", "program": "dft", "known_error": "In our tests of r²SCAN on 200 measured infrared and Raman lines of 41 crystals, half of the frequencies were within 1.6% and nine in ten within 7%, soft ones worst, but no intensity was compared with a measurement; none of those tests was on a magnet."}, "notes": ["In our tests HSE06's electronic permittivity was 5% below the measured one in MnO, and 7 to 25% below PBEsol+U's in four oxides.", "By symmetry, the optical modes are 12Ag, seen in Raman spectra alone; and 15Au, seen in infrared spectra alone.", "Only a few kinds of bond are examined in naming a mode's motion, so it may also stretch others.", "The lines are at their harmonic, transverse frequencies. Stability away from Γ wasn't calculated. Intensities are areas, averaged over directions and for a mole of the formula as it's written. A relative one has the largest as 100, and is null where symmetry forbids the line. Only the main shares of the kinetic energy are given.", "The remaining notes are on the crystal's structure and ground state.", "In our tests on five chlorides and bromides, the gap in r²SCAN with a U was up to 1.5 eV too narrow.", "r²SCAN+U+rVV10 can choose the wrong magnetic order, or give one to a crystal that really has none.", "With a U, an order of the d orbitals can distort a crystal far more than it really does."], "caution": "Some of these results are doubtful; see the notes after them.", "values": {"infrared_active_lines": 15, "strongest_line_cm-1": 311, "its_intensity_km_per_mol": 122, "total_intensity_km_per_mol": 532, "highest_polar_longitudinal_frequency_cm-1": 341, "lines": [{"frequency_cm-1": 43, "symmetry": "Ag", "relative_intensity": null, "raman_active": true, "kinetic_energy": "Rb 96%"}, {"frequency_cm-1": 46, "symmetry": "Au", "relative_intensity": 17, "raman_active": false, "kinetic_energy": "Rb 64%, Cl 22%"}, {"frequency_cm-1": 55, "symmetry": "Ag", "relative_intensity": null, "raman_active": true, "kinetic_energy": "Cl 97%"}, {"frequency_cm-1": 60, "symmetry": "Ag", "relative_intensity": null, "raman_active": true, "kinetic_energy": "Rb 93%"}, {"frequency_cm-1": 70, "symmetry": "Ag", "relative_intensity": null, "raman_active": true, "kinetic_energy": "Rb 90%"}, {"frequency_cm-1": 73, "symmetry": "Au", "relative_intensity": 26, "raman_active": false, "kinetic_energy": "Rb 63%, Cl 24%"}, {"frequency_cm-1": 76, "symmetry": "Au", "relative_intensity": 8, "raman_active": false, "kinetic_energy": "Cl 66%, Cr 18%, Rb 16%"}, {"frequency_cm-1": 89, "symmetry": "Au", "relative_intensity": 13, "raman_active": false, "kinetic_energy": "Rb 49%, Cl 30%, Cr 21%"}, {"frequency_cm-1": 105, "symmetry": "Ag", "relative_intensity": null, "raman_active": true, "kinetic_energy": "Cl 92%"}, {"frequency_cm-1": 111, "symmetry": "Au", "relative_intensity": 0, "raman_active": false, "kinetic_energy": "Cr 73%, Cl 26%"}, {"frequency_cm-1": 124, "symmetry": "Ag", "relative_intensity": null, "raman_active": true, "kinetic_energy": "Cl 94%"}, {"frequency_cm-1": 126, "symmetry": "Ag", "relative_intensity": null, "raman_active": true, "kinetic_energy": "Cl 97%"}, {"frequency_cm-1": 129, "symmetry": "Ag", "relative_intensity": null, "raman_active": true, "kinetic_energy": "Cl 99%"}, {"frequency_cm-1": 131, "symmetry": "Au", "relative_intensity": 50, "raman_active": false, "kinetic_energy": "Cr 59%, Cl 40%", "motion": "stretches Cr–Cl"}, {"frequency_cm-1": 143, "symmetry": "Au", "relative_intensity": 2, "raman_active": false, "kinetic_energy": "Cl 91%"}, {"frequency_cm-1": 155, "symmetry": "Au", "relative_intensity": 10, "raman_active": false, "kinetic_energy": "Cr 51%, Cl 49%", "motion": "stretches Cr–Cl"}, {"frequency_cm-1": 161, "symmetry": "Au", "relative_intensity": 27, "raman_active": false, "kinetic_energy": "Cl 76%, Cr 23%"}, {"frequency_cm-1": 162, "symmetry": "Au", "relative_intensity": 23, "raman_active": false, "kinetic_energy": "Cl 93%"}, {"frequency_cm-1": 185, "symmetry": "Au", "relative_intensity": 4, "raman_active": false, "kinetic_energy": "Cl 75%, Cr 25%"}, {"frequency_cm-1": 203, "symmetry": "Ag", "relative_intensity": null, "raman_active": true, "kinetic_energy": "Cl 100%", "motion": "stretches Cr–Cl"}, {"frequency_cm-1": 205, "symmetry": "Ag", "relative_intensity": null, "raman_active": true, "kinetic_energy": "Cl 100%"}, {"frequency_cm-1": 238, "symmetry": "Ag", "relative_intensity": null, "raman_active": true, "kinetic_energy": "Cl 100%", "motion": "stretches Cr–Cl"}, {"frequency_cm-1": 255, "symmetry": "Au", "relative_intensity": 80, "raman_active": false, "kinetic_energy": "Cr 57%, Cl 43%", "motion": "stretches Cr–Cl"}, {"frequency_cm-1": 274, "symmetry": "Ag", "relative_intensity": null, "raman_active": true, "kinetic_energy": "Cl 100%", "motion": "stretches Cr–Cl"}, {"frequency_cm-1": 309, "symmetry": "Au", "relative_intensity": 71, "raman_active": false, "kinetic_energy": "Cr 56%, Cl 44%", "motion": "stretches Cr–Cl"}, {"frequency_cm-1": 311, "symmetry": "Au", "relative_intensity": 100, "raman_active": false, "kinetic_energy": "Cr 58%, Cl 42%", "motion": "stretches Cr–Cl"}, {"frequency_cm-1": 328, "symmetry": "Au", "relative_intensity": 3, "raman_active": false, "kinetic_energy": "Cr 53%, Cl 47%", "motion": "stretches Cr–Cl"}]}, "structure": {"cell": {"a": 6.209, "b": 6.907, "c": 6.92, "alpha": 61.02, "beta": 89.94, "gamma": 87.79}, "sites": [["Rb", "2i", 0.246, 0.6665, 0.6636], ["Cr", "1a", 0, 0, 0], ["Cr", "1d", 0.5, 0, 0], ["Cl", "2i", 0.1975, 0.165, 0.6652], ["Cl", "2i", 0.2419, 0.1585, 0.1563], ["Cl", "2i", 0.3103, 0.6648, 0.1636]], "relaxed_in": "r²SCAN+U+rVV10 (U = 1 eV on Cr)", "starting_structure": "a calculated one from the Materials Project"}, "ground_state": {"method": "r²SCAN+U+rVV10", "program": "dft", "energy_above_hull_meV_per_atom": 0, "magnetic_order": "antiferromagnetic"}, "notes_on_the_results": {"notes": ["The second strongest line, at 255 cm⁻¹, is 80% as strong as the strongest, so a small error could make them change places.", "The Born charges, as means over directions and each element's atoms, are 1.30 for Rb, 1.79 for Cr and −1.03 for Cl. A line's dipole needn't follow from the mean Born charges, since their principal values run from 1.33 to 2.38 for Cr and from −1.35 to −0.57 for Cl.", "The remaining notes are on the crystal's structure and ground state.", "The crystal's relaxation began in space group C2/m with 10 atoms in the primitive cell, and didn't keep that symmetry."]}, "run_times": {"this_property": ["r²SCAN+U+rVV10 finite-difference Γ-point phonons with their ground state (20 atoms, 32 k-points, spin-polarised): 7.4 min on 16 vCPUs (AMD EPYC).", "r²SCAN+U+rVV10 single point with Berry-phase polarisation, 31 runs (20 atoms, 60 k-points, spin-polarised): 18 to 45 s each on 16 vCPUs (AMD EPYC), summing to 19 min.", "HSE06 single point (20 atoms, 8 k-points, spin-polarised): 4.0 min on 16 vCPUs (AMD EPYC).", "HSE06 DFPT permittivity and Born charges with their ground state (20 atoms, 8 k-points, further k-points of its own for the field's response, spin-polarised): 4.5 min on 32 vCPUs (AMD EPYC).", "Together these used 11 vCPU-hours."]}}